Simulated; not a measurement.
{"formula": "Sc2Cu2Sb", "space_group": "P4/mbm", "property": "Bader charges", "method": {"name": "r²SCAN, with Bader's analysis of the density", "program": "our DFT code", "known_error": "In our tests on over 100 crystals, our DFT code's and VASP's mean charges of an element differed by 0.01 e in the median, and by about 0.3 e at most, in perchlorates, where our DFT code's match a calculation with all the electrons."}, "notes": ["A Bader charge is not an oxidation state: in a salt it's usually smaller, and in an alloy it also counts how the atoms share the space.", "Our own script averages the atoms' charges, and gives any maximum of the density on a bond between two like atoms of a non-metal or metalloid to those atoms.", "Electrons between the atoms, as in an electride, count as an atom's unless the density has a maximum there.", "The values leave out spin–orbit coupling."], "structure": {"cell": {"a": 6.828, "c": 3.88}, "sites": [["Sc", "4g", 0.1667, 0.6667, 0], ["Cu", "4h", 0.3761, 0.8761, 0.5], ["Sb", "2b", 0, 0, 0.5]], "relaxed_in": "r²SCAN", "starting_structure": "a calculated one from the Alexandria database"}, "values": {"mean_charges_e": {"Sc": 1.53, "Cu": -1.05, "Sb": -0.96}, "mean_basin_volumes_Å3": {"Sc": 11.8, "Cu": 19.0, "Sb": 28.9}}, "ground_state": {"method": "r²SCAN", "program": "our DFT code", "energy_above_hull_meV_per_atom": 85, "magnetic_order": "none"}, "run_times": {"this_property": ["Our DFT code, r²SCAN single point with Bader charges (10 atoms, 450 k-points): 23 s on 4 vCPUs (AMD EPYC)."]}}